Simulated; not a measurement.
{"material": "amorphous Ba₀.₆Si₀.₄O₁.₄ on GaAs", "family": "amorphous insulators on silicon, germanium and other cubic channels", "design": {"channel": "GaAs", "host": "Ba", "guest": "Si", "share": 0.4, "nitrogen": 0}, "what": "one periodic stack of amorphous Ba₀.₆Si₀.₄O₁.₄ and GaAs(001), with two interfaces", "formula": "Ba32Ga48As40O86Si21", "method": "A stack is periodic, with two abrupt interfaces on GaAs(001), and has no native oxide, interlayer, hydrogen or fixed charge. Both of the channel's faces end in Ga. The insulator has just enough extra anions to take the electrons of the faces' cut bonds. The insulator was melted and quenched between the faces by the learned potential PET-MAD, with every mass set to 25 u, under restraints that keep the channel whole, its back bonds free of anions, the anions apart and the film unpolarised. Then r²SCAN relaxed it for up to about eight steps at one k-point, with the channel's inner planes held, and lined up the two sides by the potentials at their atoms. The insulator's edges are medians over 6 cells of the glass alone, which PET-MAD quenched and r²SCAN relaxed. They are from PBE0 with 1/ε∞ of exact exchange, in one snapshot of PET-MAD's zero-point and 300 K vibrations. The channel's edges are HSE06's at r²SCAN's lattice, with the valence edge raised as spin–orbit coupling raises r²SCAN's. The code is our DFT code, but for the channel's lattice and spin–orbit shift and the glass's ε∞, which are VASP's.", "check_against_measurements": {"summary": "This method failed its check, against internal photoemission from one group on 12 channels and photoemission from seven groups on silicon. Between channels, a change in the insulator's conduction edge over the channel's valence edge was 0.68 eV off (root mean square), where 0.5 was allowed and predicting no change gives 0.70. A change of insulator was 0.69 eV off for electrons, against 0.64, and 0.87 for holes, against 0.92. Without silica, both were about twice as far off as predicting no change. Against internal photoemission, the conduction edges of insulators other than silica lay 0.5 eV too low on silicon, on average, and 0.5 eV too high on germanium. Barriers for holes were 0.7 eV too high on average, and Al₂O₃'s and HfO₂'s on silicon 0.9 to 2.3 eV too high. Nine of the alloy channels weren't compared, SiGe among them. The channel's gap, which the barrier for electrons subtracts, is unchecked, as are the density, the permittivity and the bonds.", "properties": {}}, "caveats": ["The potential feels no long-range field, and it sets where the ions near the interface end up, and so the interface's dipole. Melting eight pairs again in r²SCAN moved their mean barriers by up to 0.7 eV, and the standard errors leave that out.", "A stack has a gap if r²SCAN gives it over 0.3 eV at its one k-point. The others are averaged in, and the mean is unsound if they are the majority.", "By our own rule, a cell is partly crystallised if its cations' strongest Bragg peak is over half a perfect crystal's. Glassy ones have 0.15 to 0.4 of it, and some lie between.", "The hybrid's gaps of these glasses can miss those of real films by about 2 eV either way. Silica's is 9.9 eV against a measured 8.9 (Afanas'ev and Stesmans, 2000)."], "this_stack": {"electron_barrier_ev": 3.344, "hole_barrier_ev": 1.701, "r2scan_gap_at_one_k_point_ev": 0.018}, "mean_of_all_stacks": {"electron_barrier_ev": 2.53, "hole_barrier_ev": 2.516, "percent_with_a_gap": 90.0}, "partly_crystallised": false, "strongest_bragg_peak_of_the_cations": 0.173, "mean_atom_of_the_channel_faces": {"bonds_to_insulator_anions": 1.625, "bonds_to_insulator_cations": 0.062, "bonds_along_the_face": 0.25, "share_with_under_four_bonds": 0.125}, "largest_force_left_ev_angstrom": 0.224, "quench_ps": 13.8, "structure_from_learned_potential": {"lattice_angstrom": [[11.336, 0.0, 0.0], [0.0, 11.336, 0.0], [0.0, 0.0, 35.686]], "sites_fractional": [["Ga", 0.9564, 0.954, 0.3865], ["Ga", 0.2451, 0.2491, 0.4011], ["Ga", 0.9812, 0.4871, 0.3859], ["Ga", 0.3009, 0.7919, 0.4026], ["Ga", 0.4605, 0.9548, 0.3996], ["Ga", 0.766, 0.2718, 0.4002], ["Ga", 0.5525, 0.5348, 0.403], ["Ga", 0.749, 0.7525, 0.3894], ["As", 0.132, 0.3725, 0.3561], ["As", 0.3701, 0.1198, 0.361], ["As", 0.1332, 0.8692, 0.3596], ["As", 0.3858, 0.6269, 0.363], ["As", 0.6296, 0.3803, 0.3595], ["As", 0.8724, 0.1292, 0.3586], ["As", 0.6171, 0.881, 0.3559], ["As", 0.8703, 0.6255, 0.3502], ["Ga", 0.0036, 0.2483, 0.3178], ["Ga", 0.2488, 0.0027, 0.3189], ["Ga", 0.0063, 0.7515, 0.3169], ["Ga", 0.2581, 0.5063, 0.3198], ["Ga", 0.4974, 0.2485, 0.3212], ["Ga", 0.7462, 0.0032, 0.3179], ["Ga", 0.4986, 0.747, 0.3185], ["Ga", 0.7449, 0.4954, 0.3155], ["As", 0.125, 0.125, 0.278], ["As", 0.375, 0.375, 0.278], ["As", 0.125, 0.625, 0.278], ["As", 0.375, 0.875, 0.278], ["As", 0.625, 0.125, 0.278], ["As", 0.875, 0.375, 0.278], ["As", 0.625, 0.625, 0.278], ["As", 0.875, 0.875, 0.278], ["Ga", 0.0, 0.0, 0.2383], ["Ga", 0.25, 0.25, 0.2383], ["Ga", 0.0, 0.5, 0.2383], ["Ga", 0.25, 0.75, 0.2383], ["Ga", 0.5, 0.0, 0.2383], ["Ga", 0.75, 0.25, 0.2383], ["Ga", 0.5, 0.5, 0.2383], ["Ga", 0.75, 0.75, 0.2383], ["As", 0.125, 0.375, 0.1985], ["As", 0.375, 0.125, 0.1985], ["As", 0.125, 0.875, 0.1985], ["As", 0.375, 0.625, 0.1985], ["As", 0.625, 0.375, 0.1985], ["As", 0.875, 0.125, 0.1985], ["As", 0.625, 0.875, 0.1985], ["As", 0.875, 0.625, 0.1985], ["Ga", 0.0, 0.25, 0.1588], ["Ga", 0.25, 0.0, 0.1588], ["Ga", 0.0, 0.75, 0.1588], ["Ga", 0.25, 0.5, 0.1588], ["Ga", 0.5, 0.25, 0.1588], ["Ga", 0.75, 0.0, 0.1588], ["Ga", 0.5, 0.75, 0.1588], ["Ga", 0.75, 0.5, 0.1588], ["As", 0.125, 0.125, 0.1191], ["As", 0.375, 0.375, 0.1191], ["As", 0.125, 0.625, 0.1191], ["As", 0.375, 0.875, 0.1191], ["As", 0.625, 0.125, 0.1191], ["As", 0.875, 0.375, 0.1191], ["As", 0.625, 0.625, 0.1191], ["As", 0.875, 0.875, 0.1191], ["Ga", 0.9934, 0.0099, 0.078], ["Ga", 0.2545, 0.245, 0.0782], ["Ga", 0.0003, 0.5019, 0.0791], ["Ga", 0.2503, 0.7515, 0.0788], ["Ga", 0.5, 0.0028, 0.0759], ["Ga", 0.7536, 0.2452, 0.078], ["Ga", 0.4977, 0.5061, 0.0807], ["Ga", 0.747, 0.7527, 0.0796], ["As", 0.1354, 0.3794, 0.0394], ["As", 0.3825, 0.1362, 0.0332], ["As", 0.1247, 0.8817, 0.0428], ["As", 0.3898, 0.6394, 0.0368], ["As", 0.6246, 0.3841, 0.0432], ["As", 0.8868, 0.1465, 0.0346], ["As", 0.635, 0.8813, 0.0375], ["As", 0.8736, 0.6281, 0.0424], ["Ga", 0.0531, 0.2624, 0.988], ["Ga", 0.2209, 0.0235, 0.0007], ["Ga", 0.9852, 0.7685, 0.0045], ["Ga", 0.3173, 0.4537, 0.0126], ["Ga", 0.4903, 0.3199, 0.9952], ["Ga", 0.7869, 0.9903, 0.9993], ["Ga", 0.5498, 0.7441, 0.9909], ["Ga", 0.7337, 0.5201, 0.0036], ["O", 0.7122, 0.423, 0.897], ["Si", 0.6391, 0.2825, 0.7666], ["Ba", 0.6217, 0.363, 0.5298], ["Ba", 0.2752, 0.0133, 0.8393], ["O", 0.8767, 0.4484, 0.7173], ["Ba", 0.6062, 0.6949, 0.4925], ["Ba", 0.5697, 0.6362, 0.6143], ["O", 0.5926, 0.187, 0.6528], ["O", 0.4881, 0.7959, 0.9479], ["Si", 0.8708, 0.05, 0.4955], ["Si", 0.6328, 0.0943, 0.4621], ["Ba", 0.1741, 0.7824, 0.7647], ["O", 0.5944, 0.8999, 0.7112], ["Ba", 0.1381, 0.1505, 0.647], ["O", 0.53, 0.6834, 0.6865], ["Si", 0.3543, 0.8091, 0.5289], ["Ba", 0.2023, 0.3292, 0.8859], ["O", 0.1482, 0.6063, 0.5027], ["O", 0.0642, 0.3362, 0.9444], ["O", 0.2726, 0.7264, 0.6386], ["O", 0.272, 0.223, 0.7044], ["O", 0.95, 0.9378, 0.5025], ["O", 0.9314, 0.6135, 0.7876], ["O", 0.5954, 0.7307, 0.7828], ["O", 0.8497, 0.8256, 0.5746], ["O", 0.6553, 0.6538, 0.4171], ["Ba", 0.9044, 0.2604, 0.8451], ["Si", 0.2388, 0.6856, 0.596], ["O", 0.0257, 0.3518, 0.4738], ["O", 0.3426, 0.7364, 0.5688], ["Ba", 0.4536, 0.684, 0.8735], ["Ba", 0.458, 0.0465, 0.936], ["O", 0.1806, 0.6085, 0.8983], ["O", 0.2101, 0.4871, 0.6725], ["O", 0.9371, 0.141, 0.4666], ["O", 0.8603, 0.5251, 0.4856], ["O", 0.8446, 0.02, 0.8938], ["Ba", 0.1139, 0.3725, 0.7281], ["Ba", 0.7452, 0.0365, 0.6797], ["O", 0.4946, 0.4978, 0.8377], ["O", 0.8605, 0.3446, 0.5573], ["O", 0.9943, 0.4728, 0.8456], ["O", 0.5741, 0.1503, 0.4982], ["O", 0.9964, 0.1696, 0.587], ["O", 0.2028, 0.9987, 0.7738], ["O", 0.7827, 0.225, 0.9253], ["Ba", 0.699, 0.9549, 0.8185], ["O", 0.3658, 0.6994, 0.4967], ["O", 0.1668, 0.8367, 0.6939], ["O", 0.2468, 0.8962, 0.5211], ["O", 0.6262, 0.089, 0.8886], ["O", 0.2998, 0.5211, 0.4522], ["Ba", 0.643, 0.9891, 0.5619], ["O", 0.1516, 0.5107, 0.7867], ["O", 0.2585, 0.5424, 0.5982], ["O", 0.6839, 0.1949, 0.4345], ["O", 0.0887, 0.1584, 0.8613], ["Ba", 0.539, 0.2873, 0.8602], ["Si", 0.4894, 0.8098, 0.7011], ["O", 0.9662, 0.2005, 0.6881], ["O", 0.1465, 0.1842, 0.5039], ["O", 0.6612, 0.7616, 0.8635], ["O", 0.1991, 0.8351, 0.8815], ["O", 0.5762, 0.3096, 0.9507], ["O", 0.8077, 0.6617, 0.6269], ["O", 0.7048, 0.0242, 0.9551], ["Si", 0.9381, 0.453, 0.4571], ["O", 0.5503, 0.1955, 0.5773], ["O", 0.8702, 0.8443, 0.411], ["O", 0.5325, 0.011, 0.4416], ["O", 0.8924, 0.8807, 0.9814], ["Si", 0.2537, 0.6365, 0.4749], ["Si", 0.8327, 0.3566, 0.7481], ["Si", 0.8032, 0.8061, 0.6176], ["Si", 0.8728, 0.2103, 0.5703], ["O", 0.1023, 0.6831, 0.8318], ["O", 0.8729, 0.3875, 0.4182], ["Ba", 0.4228, 0.3401, 0.6736], ["Si", 0.1149, 0.7184, 0.8762], ["Si", 0.741, 0.0891, 0.9149], ["O", 0.3592, 0.3066, 0.4314], ["O", 0.2422, 0.3288, 0.6169], ["O", 0.4826, 0.9401, 0.7979], ["O", 0.0178, 0.5452, 0.4318], ["Ba", 0.9987, 0.0724, 0.747], ["O", 0.4104, 0.7965, 0.7413], ["O", 0.7217, 0.4062, 0.7766], ["O", 0.8383, 0.9281, 0.7564], ["O", 0.9838, 0.7447, 0.8935], ["O", 0.0465, 0.4697, 0.6195], ["O", 0.7445, 0.01, 0.4761], ["O", 0.6598, 0.6346, 0.9768], ["Ba", 0.3566, 0.0937, 0.4988], ["O", 0.6537, 0.5875, 0.5464], ["O", 0.3712, 0.7369, 0.8086], ["Ba", 0.7687, 0.7957, 0.9201], ["Si", 0.0411, 0.5618, 0.812], ["O", 0.7368, 0.2512, 0.7323], ["Ba", 0.3872, 0.0649, 0.7372], ["O", 0.1049, 0.7177, 0.5872], ["Ba", 0.9691, 0.5294, 0.9261], ["O", 0.8878, 0.8693, 0.649], ["O", 0.5087, 0.3121, 0.7521], ["Ba", 0.1706, 0.3847, 0.5418], ["O", 0.3622, 0.1775, 0.8845], ["Ba", 0.4083, 0.5219, 0.7784], ["Ba", 0.0563, 0.9371, 0.5696], ["O", 0.2636, 0.9546, 0.9576], ["Ba", 0.8804, 0.5782, 0.5618], ["O", 0.7666, 0.1852, 0.6029], ["Ba", 0.8609, 0.3627, 0.6506], ["O", 0.7887, 0.4168, 0.9676], ["Si", 0.472, 0.8043, 0.7842], ["O", 0.6683, 0.8553, 0.6201], ["O", 0.4812, 0.8727, 0.5266], ["O", 0.3852, 0.3673, 0.5033], ["Ba", 0.059, 0.0028, 0.9153], ["O", 0.2142, 0.9494, 0.6292], ["O", 0.934, 0.2936, 0.7727], ["Si", 0.3909, 0.412, 0.4609], ["O", 0.3925, 0.8855, 0.6756], ["Si", 0.6262, 0.2411, 0.6124], ["Si", 0.1863, 0.4537, 0.6292], ["Si", 0.2588, 0.8565, 0.6597], ["Ba", 0.7358, 0.5779, 0.8307], ["Ba", 0.7642, 0.7393, 0.7335], ["O", 0.8352, 0.1189, 0.5347], ["O", 0.1282, 0.1817, 0.4289], ["Si", 0.7116, 0.3491, 0.9354], ["Ba", 0.9957, 0.7477, 0.4715], ["O", 0.5206, 0.4706, 0.4495], ["O", 0.6495, 0.1946, 0.8017], ["O", 0.0573, 0.6681, 0.974], ["O", 0.6343, 0.3844, 0.6147], ["Si", 0.0638, 0.2108, 0.4689], ["Ba", 0.257, 0.7369, 0.9539], ["O", 0.215, 0.7337, 0.4422], ["O", 0.1003, 0.1126, 0.982], ["Ba", 0.0262, 0.684, 0.6585]]}, "structure_after_r2scan": {"lattice_angstrom": [[11.336, 0.0, 0.0], [0.0, 11.336, 0.0], [0.0, 0.0, 35.686]], "sites_fractional": [["Ga", 0.9529, 0.9527, 0.3871], ["Ga", 0.2351, 0.2448, 0.4028], ["Ga", 0.9757, 0.483, 0.388], ["Ga", 0.2959, 0.7898, 0.4019], ["Ga", 0.4556, 0.9526, 0.3975], ["Ga", 0.7578, 0.2672, 0.4029], ["Ga", 0.5504, 0.5349, 0.4024], ["Ga", 0.7474, 0.7505, 0.3904], ["As", 0.128, 0.3707, 0.3577], ["As", 0.3643, 0.1197, 0.3609], ["As", 0.1295, 0.8689, 0.3592], ["As", 0.3844, 0.6256, 0.3625], ["As", 0.627, 0.3771, 0.36], ["As", 0.8678, 0.1283, 0.36], ["As", 0.6166, 0.8789, 0.3557], ["As", 0.8697, 0.6228, 0.3513], ["Ga", 0.0007, 0.247, 0.3185], ["Ga", 0.2466, 0.0012, 0.3186], ["Ga", 0.0039, 0.75, 0.3173], ["Ga", 0.2561, 0.5043, 0.3205], ["Ga", 0.4946, 0.2471, 0.3215], ["Ga", 0.7458, 0.0022, 0.3182], ["Ga", 0.4975, 0.7457, 0.3183], ["Ga", 0.7431, 0.4934, 0.3163], ["As", 0.125, 0.125, 0.278], ["As", 0.375, 0.375, 0.278], ["As", 0.125, 0.625, 0.278], ["As", 0.375, 0.875, 0.278], ["As", 0.625, 0.125, 0.278], ["As", 0.875, 0.375, 0.278], ["As", 0.625, 0.625, 0.278], ["As", 0.875, 0.875, 0.278], ["Ga", 0.0, 0.0, 0.2383], ["Ga", 0.25, 0.25, 0.2383], ["Ga", 0.0, 0.5, 0.2383], ["Ga", 0.25, 0.75, 0.2383], ["Ga", 0.5, 0.0, 0.2383], ["Ga", 0.75, 0.25, 0.2383], ["Ga", 0.5, 0.5, 0.2383], ["Ga", 0.75, 0.75, 0.2383], ["As", 0.125, 0.375, 0.1985], ["As", 0.375, 0.125, 0.1985], ["As", 0.125, 0.875, 0.1985], ["As", 0.375, 0.625, 0.1985], ["As", 0.625, 0.375, 0.1985], ["As", 0.875, 0.125, 0.1985], ["As", 0.625, 0.875, 0.1985], ["As", 0.875, 0.625, 0.1985], ["Ga", 0.0, 0.25, 0.1588], ["Ga", 0.25, 0.0, 0.1588], ["Ga", 0.0, 0.75, 0.1588], ["Ga", 0.25, 0.5, 0.1588], ["Ga", 0.5, 0.25, 0.1588], ["Ga", 0.75, 0.0, 0.1588], ["Ga", 0.5, 0.75, 0.1588], ["Ga", 0.75, 0.5, 0.1588], ["As", 0.125, 0.125, 0.1191], ["As", 0.375, 0.375, 0.1191], ["As", 0.125, 0.625, 0.1191], ["As", 0.375, 0.875, 0.1191], ["As", 0.625, 0.125, 0.1191], ["As", 0.875, 0.375, 0.1191], ["As", 0.625, 0.625, 0.1191], ["As", 0.875, 0.875, 0.1191], ["Ga", 0.9934, 0.0095, 0.0781], ["Ga", 0.2546, 0.2448, 0.0781], ["Ga", 0.0021, 0.4996, 0.0794], ["Ga", 0.2519, 0.7488, 0.0791], ["Ga", 0.5001, 0.0019, 0.0763], ["Ga", 0.7541, 0.2446, 0.078], ["Ga", 0.4987, 0.5041, 0.0806], ["Ga", 0.7475, 0.7515, 0.0797], ["As", 0.1324, 0.3766, 0.0394], ["As", 0.3821, 0.1318, 0.0334], ["As", 0.1226, 0.8767, 0.0436], ["As", 0.3894, 0.6348, 0.0371], ["As", 0.6235, 0.3792, 0.043], ["As", 0.8846, 0.1415, 0.0339], ["As", 0.6317, 0.8761, 0.0377], ["As", 0.8711, 0.6214, 0.0426], ["Ga", 0.0498, 0.2544, 0.9886], ["Ga", 0.2209, 0.0167, 0.0016], ["Ga", 0.9842, 0.7616, 0.0051], ["Ga", 0.3155, 0.4474, 0.0115], ["Ga", 0.4878, 0.311, 0.9951], ["Ga", 0.785, 0.9798, 0.9996], ["Ga", 0.5461, 0.7361, 0.9912], ["Ga", 0.731, 0.5141, 0.003], ["O", 0.7119, 0.3956, 0.8951], ["Si", 0.5999, 0.2491, 0.765], ["Ba", 0.621, 0.349, 0.5235], ["Ba", 0.2646, 0.0062, 0.84], ["O", 0.84, 0.4117, 0.7219], ["Ba", 0.6042, 0.6801, 0.4926], ["Ba", 0.5466, 0.6159, 0.6138], ["O", 0.5464, 0.1642, 0.6494], ["O", 0.4825, 0.7866, 0.9482], ["Si", 0.8525, 0.0406, 0.4991], ["Si", 0.6214, 0.0912, 0.463], ["Ba", 0.1581, 0.7589, 0.7652], ["O", 0.5762, 0.9045, 0.7149], ["Ba", 0.1126, 0.1438, 0.6479], ["O", 0.527, 0.6922, 0.6853], ["Si", 0.3526, 0.7946, 0.5271], ["Ba", 0.201, 0.3301, 0.8865], ["O", 0.1438, 0.6, 0.5014], ["O", 0.0658, 0.3293, 0.9453], ["O", 0.2732, 0.7282, 0.6377], ["O", 0.2345, 0.2037, 0.7089], ["O", 0.9207, 0.9221, 0.5085], ["O", 0.9266, 0.5682, 0.7915], ["O", 0.5758, 0.707, 0.7819], ["O", 0.8781, 0.7969, 0.5933], ["O", 0.6527, 0.6523, 0.4179], ["Ba", 0.9033, 0.2369, 0.8497], ["Si", 0.2391, 0.6785, 0.5959], ["O", 0.0165, 0.3439, 0.4767], ["O", 0.3438, 0.7198, 0.5673], ["Ba", 0.4369, 0.6737, 0.8713], ["Ba", 0.4587, 0.0265, 0.9369], ["O", 0.1849, 0.596, 0.8988], ["O", 0.187, 0.4759, 0.6748], ["O", 0.9329, 0.1283, 0.4727], ["O", 0.8507, 0.5167, 0.4874], ["O", 0.846, 0.0075, 0.8954], ["Ba", 0.0777, 0.3616, 0.731], ["Ba", 0.7208, 0.0387, 0.6773], ["O", 0.4755, 0.4783, 0.8405], ["O", 0.8378, 0.3321, 0.5642], ["O", 0.0014, 0.4459, 0.8524], ["O", 0.5548, 0.1339, 0.4998], ["O", 0.9623, 0.1412, 0.5922], ["O", 0.179, 0.9794, 0.7758], ["O", 0.7845, 0.2082, 0.9296], ["Ba", 0.6775, 0.9342, 0.8165], ["O", 0.3621, 0.6862, 0.4949], ["O", 0.1568, 0.8303, 0.6939], ["O", 0.2459, 0.8841, 0.5203], ["O", 0.6286, 0.0795, 0.8889], ["O", 0.2912, 0.5127, 0.4498], ["Ba", 0.602, 0.9948, 0.5651], ["O", 0.1476, 0.4737, 0.7921], ["O", 0.2517, 0.5351, 0.6022], ["O", 0.6763, 0.2046, 0.4408], ["O", 0.0903, 0.1472, 0.8653], ["Ba", 0.5329, 0.2704, 0.8609], ["Si", 0.4759, 0.8127, 0.7014], ["O", 0.9357, 0.1816, 0.6896], ["O", 0.1386, 0.179, 0.5094], ["O", 0.6556, 0.7428, 0.8631], ["O", 0.2014, 0.82, 0.8794], ["O", 0.5749, 0.2964, 0.9509], ["O", 0.7765, 0.6316, 0.6331], ["O", 0.7006, 0.0069, 0.9554], ["Si", 0.931, 0.4458, 0.459], ["O", 0.5301, 0.2149, 0.5753], ["O", 0.8685, 0.8426, 0.4118], ["O", 0.5258, 0.0141, 0.439], ["O", 0.8924, 0.8727, 0.9812], ["Si", 0.2475, 0.6286, 0.4728], ["Si", 0.8011, 0.3131, 0.7513], ["Si", 0.7807, 0.7777, 0.6263], ["Si", 0.8453, 0.1951, 0.5748], ["O", 0.0948, 0.6595, 0.8329], ["O", 0.8674, 0.3821, 0.4198], ["Ba", 0.3938, 0.3232, 0.6746], ["Si", 0.1161, 0.7034, 0.8765], ["Si", 0.741, 0.0755, 0.9163], ["O", 0.3571, 0.2984, 0.4311], ["O", 0.2167, 0.3214, 0.6179], ["O", 0.4567, 0.9065, 0.8019], ["O", 0.0116, 0.5388, 0.4343], ["Ba", 0.988, 0.042, 0.7439], ["O", 0.3932, 0.788, 0.7399], ["O", 0.6911, 0.3584, 0.7812], ["O", 0.832, 0.8994, 0.7614], ["O", 0.9884, 0.7334, 0.8954], ["O", 0.0283, 0.4719, 0.62], ["O", 0.7329, 0.0063, 0.4755], ["O", 0.6612, 0.6326, 0.977], ["Ba", 0.3382, 0.0817, 0.4907], ["O", 0.6473, 0.5715, 0.5481], ["O", 0.3485, 0.7004, 0.8041], ["Ba", 0.7687, 0.7849, 0.919], ["Si", 0.0387, 0.5305, 0.8168], ["O", 0.7048, 0.2117, 0.7338], ["Ba", 0.3725, 0.0522, 0.7404], ["O", 0.1083, 0.7123, 0.5848], ["Ba", 0.9649, 0.5179, 0.9271], ["O", 0.8313, 0.8322, 0.666], ["O", 0.4808, 0.2956, 0.7458], ["Ba", 0.189, 0.3866, 0.5407], ["O", 0.357, 0.1602, 0.8856], ["Ba", 0.3814, 0.4871, 0.7808], ["Ba", 0.0586, 0.9318, 0.5675], ["O", 0.2618, 0.9442, 0.9588], ["Ba", 0.8743, 0.5641, 0.5637], ["O", 0.7355, 0.1759, 0.6071], ["Ba", 0.8306, 0.3753, 0.6507], ["O", 0.7834, 0.4103, 0.9666], ["Si", 0.4503, 0.7766, 0.7831], ["O", 0.6535, 0.8332, 0.6151], ["O", 0.4803, 0.8558, 0.5247], ["O", 0.3838, 0.3667, 0.5019], ["Ba", 0.0594, 0.987, 0.9179], ["O", 0.1978, 0.9462, 0.6299], ["O", 0.9052, 0.2497, 0.7746], ["Si", 0.3868, 0.4082, 0.4591], ["O", 0.3806, 0.891, 0.6761], ["Si", 0.5968, 0.2384, 0.6142], ["Si", 0.166, 0.4481, 0.6308], ["Si", 0.2491, 0.855, 0.6599], ["Ba", 0.7182, 0.5571, 0.8278], ["Ba", 0.7359, 0.7238, 0.7257], ["O", 0.8058, 0.112, 0.5371], ["O", 0.1283, 0.1739, 0.4348], ["Si", 0.7102, 0.3331, 0.9356], ["Ba", 0.9908, 0.7432, 0.4713], ["O", 0.5157, 0.4689, 0.4485], ["O", 0.5787, 0.1532, 0.797], ["O", 0.0558, 0.6562, 0.9761], ["O", 0.6092, 0.3766, 0.6258], ["Si", 0.0565, 0.2034, 0.4739], ["Ba", 0.2545, 0.7257, 0.955], ["O", 0.2094, 0.7287, 0.4412], ["O", 0.0994, 0.1052, 0.9835], ["Ba", 0.0186, 0.6921, 0.6527]]}, "definitions": "The barrier for holes is the channel's valence edge less the insulator's, and that for electrons is the insulator's conduction edge less the channel's. By our own rule, the glass's valence edge passes over one filled level for every 20 anions, which in oxides usually puts it 0.2 to 0.7 eV under the highest, and with nitrogen can put it further. Its conduction edge passes over up to as many empty levels that are spread over fewer than ten atoms.", "run_times": ["r²SCAN and HSE06 on the channel's crystal in our DFT code (8 atoms): 46 s on 16 vCPUs (Intel Xeon).", "melt, quench and vibrations of the glass with PET-MAD, 6 runs (101 atoms): 2,441 to 2,555 s each on 4 vCPUs (AMD EPYC).", "r²SCAN relaxation of the glass in our DFT code, 6 runs (101 atoms): 226 to 687 s each on 16 vCPUs (AMD EPYC, Intel Xeon).", "levels of the glass in our DFT code, once with HSE06 and twice with dielectric-dependent PBE0, 6 runs (101 atoms): 217 to 261 s each on 16 vCPUs (AMD EPYC).", "melt and quench of the insulator on the channel with PET-MAD, 10 runs (227 atoms): 557 to 1,457 s each on 16 vCPUs (AMD EPYC, Intel Xeon).", "r²SCAN relaxation of the stack in our DFT code, 10 runs (227 atoms): 306 to 691 s each on 16 vCPUs (Intel Xeon)."]}